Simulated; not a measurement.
{"formula": "Zr3Zn11", "space_group": "Immm", "property": "electric field gradients and quadrupole couplings", "method": {"name": "r²SCAN", "program": "dft", "known_error": "In our tests on 74 crystals, 83 quadrupole couplings of various elements lay typically 10% from the measured ones, and within 25% four times in five, though small ones can be far off."}, "notes": ["The gradients are for atoms at rest. Vzz is the tensor's principal value of largest size. A coupling is the size of eQVzz/h, for the isotope's tabulated quadrupole moment Q (Stone, IAEA, INDC(NDS)-0833, 2021). A site's number counts its element's sites in the structure's order."], "caution": "Some of these results are doubtful; see the notes after them.", "structure": {"cell": {"a": 4.085, "b": 9.048, "c": 11.963}, "sites": [["Zr", "2a", 0, 0, 0], ["Zr", "4i", 0, 0, 0.2956], ["Zn", "2d", 0.5, 0, 0.5], ["Zn", "4h", 0, 0.1847, 0.5], ["Zn", "8l", 0, 0.2804, 0.1413], ["Zn", "8l", 0, 0.3674, 0.3451]], "relaxed_in": "r²SCAN", "starting_structure": "a calculated one from the Alexandria database"}, "values": {"sites": {"Zr1": {"Vzz_1e21_V_per_m2": -7.92, "asymmetry": 0.32, "isotope": "91Zr", "quadrupole_coupling_size_MHz": 33.7, "highest_NQR_line_MHz": 9.92}, "Zr2": {"Vzz_1e21_V_per_m2": 3.19, "asymmetry": 0.02, "isotope": "91Zr", "quadrupole_coupling_size_MHz": 13.6, "highest_NQR_line_MHz": 4.07}, "Zn1": {"Vzz_1e21_V_per_m2": -1.55, "asymmetry": 0.48, "Vzz_axis": "along c", "isotope": "67Zn", "quadrupole_coupling_size_MHz": 4.56, "highest_NQR_line_MHz": 1.31}, "Zn2": {"Vzz_1e21_V_per_m2": -4.06, "asymmetry": 0.09, "Vzz_axis": "along c", "isotope": "67Zn", "quadrupole_coupling_size_MHz": 12.0, "highest_NQR_line_MHz": 3.59}, "Zn3": {"Vzz_1e21_V_per_m2": 4.17, "asymmetry": 0.86, "Vzz_axis": "at 79° to its shortest bond (to Zn)", "isotope": "67Zn", "quadrupole_coupling_size_MHz": 12.3, "highest_NQR_line_MHz": 3.33}, "Zn4": {"Vzz_1e21_V_per_m2": 2.13, "asymmetry": 0.86, "Vzz_axis": "at 49° to its shortest bond (to Zn)", "isotope": "67Zn", "quadrupole_coupling_size_MHz": 6.29, "highest_NQR_line_MHz": 1.7}}}, "ground_state": {"method": "r²SCAN", "program": "dft", "energy_above_hull_meV_per_atom": 14, "magnetic_order": "none"}, "notes_on_the_results": {"notes": ["At Zr1 and Zr2, a coarser mesh of k-points may change the gradient by up to a quarter, or by 0.04 × 10²¹ V/m² where it is small.", "Where the asymmetry is near 1, Vzz's sign and axis say little."]}, "run_times": {"this_property": ["r²SCAN single point with electric field gradients, 2 runs (14 atoms): 14 s (432 k-points) and 24 s (864 k-points) on 16 vCPUs (AMD EPYC)."]}}